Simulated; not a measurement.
{"step": "Mo(CH2CHCH2)4* + H* → Mo(CH2CHCH2)3* + CH3CHCH2*", "face": "Mo(110)", "about": "Part of a network of reactions for the thermal atomic layer deposition of Mo on itself. The slab was cut from the crystal at rev-vdW-DF2's lattice (a = 3.149 Å), and is 6.7 Å thick, with its lowest 50% of atoms held. In rev-vdW-DF2's tests of this slab with Cl, CO and an adatom, a finer k-mesh than the energies' moved an energy of adsorption by up to 0.03 eV (1.5%), a wider cell (where the site was the same) by 0.02 eV (0.8%), and more held layers by 0.02 eV (0.9%), where the percentages are of those energies' mean size. ", "method": "Plane-wave PAW DFT in our DFT code. rev-vdW-DF2 made the structures and vibrations, from starts that learned potentials proposed, and r²SCAN+rVV10, optB88-vdW and RPBE are single points on those structures. optB88-vdW is close kin to rev-vdW-DF2, so their agreement shows little, and RPBE has no dispersion, so it binds large fragments too weakly. A star marks what is adsorbed. Each fragment is alone in its cell on a clean face, where a film that grows is crowded and rough. Energies are electronic, with no zero-point energy unless they say so. The slab is Mo100, with its lowest 50 atoms held, in a cell of 1.75 nm² by 27.5 Å, with a dipole correction. Its k-mesh is 2×2 shifted for structures and 3×3 for energies, which are extrapolated from a Gaussian smearing of 0.2 eV. Each energy had a search for lower electronic states. rev-vdW-DF2's also tested for a magnet, and the other methods have spin only where it found one. Wavenumbers are with the slab held still, so by the reduced mass the stretch of a bond to one of its atoms is too low, by up to about half where that atom is much the lighter. Reactants and products are each at their lowest found, and apart, from runs that aren't among those timed here. For a metal complex that any cycle doses, a whole silane, H2, O2, O3 and N2O, that is only among the forms in which it lands from the gas. Atoms count as bonded within 1.22 times the sum of their covalent radii plus 0.1 Å, and hollows of different stacking aren't told apart.", "search": "The learned potential PET-MAD began 64 scans, and refined the lowest. Another learned potential climbed from 32 copies of the lowest tops. DFT tried 4 of the lowest paths, and a lower one may exist. Moves between sites and conformers are taken to be faster than the step. One calculator jumped between all these structures, which is the likely cause of any warning on its trajectory's energy.", "known_errors": ["Against 15 barriers of small molecules on Ru, Rh, Ir and NiAl, derived from measurements (three are those of functionals that match molecular beams, one of them RPBE), the mean absolute error was 0.41 eV (46% of the mean size) in rev-vdW-DF2, 0.50 (55%) in r²SCAN+rVV10, 0.35 (39%) in optB88-vdW and 0.16 (18%) in RPBE. On average rev-vdW-DF2 put the 7 from the gas 0.56 eV (77%) too low, the 5 splittings on the surface 0.29 eV (31%) too low and the 3 recombinations 0.28 eV (22%) too high. In rev-vdW-DF2, 29 differences between them of over 0.2 eV (0.87 on average) were 58% off, and 86% had the right sign. So rev-vdW-DF2 missed our pass mark (0.2 eV and 25%, with differences under 50% off and 85% right in sign). RPBE met it. Trends between faces are barely tested. No measured case had a halogen, a precursor or a large ligand, or was on Mo or a silicide.", "In all 26 whole reactions that were checked against tabulated enthalpies (of metal halides, carbonyls and RuO₄), all four methods put the way from the gaseous precursor to the film too far uphill, by a mean 1.6 to 1.9 eV a molecule (47% to 57% of the mean size). Their spread doesn't show this error, and how it's shared among the steps is unknown.", "A random 162 steps were searched again on PET-MAD alone, about three times as hard and from another seed. In rev-vdW-DF2 its top was over 0.1 eV lower (about 14% of a typical barrier) in 24, and that much higher in 11. Only 10 of the lower ones were converged saddles that lead to the products, and those were at most 0.5 eV lower.", "As a test of the program alone, VASP made r²SCAN+rVV10 single points on the same structures for 1099 steps of smaller fragments without spin. Its barriers differed from our DFT code's by a mean 0.004 eV (0.6% of their mean size), and by at most 0.03."], "outcome": "On the lowest proposed path DFT couldn't converge this step's saddle, so the barrier is only an estimate, which may be too high or too low. The top is no stationary point: DFT relaxed it with its reacting coordinates held where PET-MAD's path was highest, and with springs on any other bond within the adsorbate that was about to part. Its distances from the slab were held too, as a first relaxation slid away from that point or was otherwise unsound. ", "reaction_energy_eV": {"rev-vdW-DF2": -3.68, "r²SCAN+rVV10": -3.83, "optB88-vdW": -3.47, "RPBE": -3.0, "range": "0.83 eV, 24% of their mean size (0.36 eV without RPBE)", "signs": "agree"}, "in_rev-vdW-DF2": {"apart": {"Mo(CH2CHCH2)4*": "C to 3 Mo (×3); C to 1 Mo (×2); H to 1 Mo (×3); C to 2 Mo", "H*": "H to 3 Mo", "Mo(CH2CHCH2)3*": "Mo to 4 Mo; C to 3 Mo (×3); H to 1 Mo (×3); C to 1 Mo (×4); C to 2 Mo", "CH3CHCH2*": "C to 3 Mo; H to 1 Mo (×2); C to 2 Mo"}, "at_the_top": {"bonds_to_the_slab_Å": {"C2–Mo(s)": [2.29, 2.41, 2.6], "H3–Mo(s)": [2.1], "C5–Mo(s)": [2.31], "C7–Mo(s)": [2.37, 2.4, 2.5], "H9–Mo(s)": [2.13], "C10–Mo(s)": [2.18], "C13–Mo(s)": [2.37, 2.43, 2.46], "H14–Mo(s)": [2.02], "C15–Mo(s)": [2.35], "H34–Mo(s)": [1.84]}, "own_bonds_Å": {"Mo1–C5": 2.19, "C2–C5": 1.5, "Mo1–C7": 2.52, "C5–C7": 1.53, "C7–H9": 1.14, "C10–C13": 1.49, "C13–H14": 1.15, "C13–C15": 1.5, "Mo1–C18": 2.23, "Mo1–C21": 2.17, "C18–C21": 1.43, "Mo1–C23": 2.19, "C21–C23": 1.45, "Mo1–C26": 2.2, "Mo1–C29": 2.25, "C26–C29": 1.43, "Mo1–C31": 2.37, "C29–C31": 1.41}, "bader_charge_e": -1.68, "bader_charges_e": {"Mo1": 1.26, "C2": -0.41, "C5": -0.29, "C7": -0.51, "C10": -0.25, "C13": -0.34, "C15": -0.16, "C18": -0.18, "C21": -0.14, "C23": -0.27, "C26": -0.22, "C29": -0.13, "C31": -0.22}, "work_function_eV": {"clean": 4.84, "with_it": 4.06}, "d_band_centre_of_the_bonded_atoms_when_clean_eV": -0.2, "moment_of_the_cell_μB": 0.83, "largest_move_of_a_slab_atom_Å": 0.12}}, "notes": ["Mo(CH2CHCH2)4* is taken as it lands from the gas, with no full bond from its Mo to the slab. A form with one may be much lower, and may be the one in which it lands on another face.", "Whatever has over nine atoms other than H is in a wider cell than the rest. Each energy is taken against its own cell's clean slab.", "Past the top further bonds part, to give MoH(CH2CHCH2)2(CH2CHCH)* + CH3CHCH2*, so the path doesn't end at the equation's products, and any backward rate follows only from detailed balance."], "run_times": ["a search for a fragment's poses with the learned potential PET-MAD (133 atoms): 1,931 s on 16 vCPUs (AMD EPYC).", "a search for a step's saddles with the learned potential PET-MAD (134 atoms): 7,454 s on 16 vCPUs (AMD EPYC).", "a run of our DFT code that needed more memory (134 atoms): 7,933 s on 16 vCPUs (AMD EPYC).", "rev-vdW-DF2 search for a saddle and its ends in our DFT code, with the learned potential PET-MAD choosing the steps (134 atoms): 20,652 s on 32 vCPUs (Intel Xeon).", "rev-vdW-DF2 relaxation of a slab in our DFT code (100 atoms): 112 s on 16 vCPUs (AMD EPYC).", "rev-vdW-DF2 single point on a slab in our DFT code, with a search for lower electronic states, 2 runs (100 atoms): 46 to 698 s each on 16 vCPUs (AMD EPYC).", "r²SCAN+rVV10 single point on a slab in our DFT code, with a search for lower electronic states (100 atoms): 342 s on 16 vCPUs (AMD EPYC).", "optB88-vdW single point on a slab in our DFT code, with a search for lower electronic states (100 atoms): 82 s on 16 vCPUs (AMD EPYC).", "RPBE single point on a slab in our DFT code, with a search for lower electronic states (100 atoms): 78 s on 16 vCPUs (AMD EPYC).", "searches for saddles and their ends with a learned potential, and not DFT (134 atoms): 35 s on one shared H100.", "rev-vdW-DF2 relaxation of a held top in our DFT code, with the learned potential PET-MAD choosing the steps (134 atoms): 434 s on 16 vCPUs (AMD EPYC).", "rev-vdW-DF2 single point on a slab in our DFT code, with a search for lower electronic states (134 atoms): 246 s on 32 vCPUs (AMD EPYC).", "r²SCAN+rVV10 single point on a slab in our DFT code, with a search for lower electronic states (134 atoms): 875 s on 32 vCPUs (Intel Xeon).", "optB88-vdW single point on a slab in our DFT code, with a search for lower electronic states (134 atoms): 289 s on 32 vCPUs (Intel Xeon).", "RPBE single point on a slab in our DFT code, with a search for lower electronic states (134 atoms): 180 s on 32 vCPUs (AMD EPYC).", "rev-vdW-DF2 force constants of an adsorbate by finite differences in our DFT code, 6 runs (134 atoms): 2,487 to 4,611 s each on 16 vCPUs (AMD EPYC, Intel Xeon)."]}